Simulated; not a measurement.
{"formula": "Sr4CoNbO8", "space_group": "Cmmm", "property": "relaxed structure and formation energy", "method": {"name": "r²SCAN+U (U = 2.3 eV on Co)", "program": "dft", "known_error": "On oxides and halides with a U in our tests, it missed measured formation enthalpies by 0.03 eV per atom and volumes by 1% on average. Its competing phases and elements may have used one too. Put on one zero, their energies agreed within 0.13 meV per atom in nine of ten, but about one magnetic run in fifty ended in another state."}, "notes": ["A learned potential took the relaxation's first steps, and DFT finished it. No distortion of lower symmetry was looked for, except any that an order of spins or orbitals brings, so the crystal may be unstable against one.", "The hull is built from a list of measured and predicted phases of these elements, in the same method. Most of those were relaxed by a learned potential and then loosely by DFT, which in a few left the potential's cell as it was.", "The energies of the metals with a U, and of O₂, F₂ and Cl₂, each have a shift that is fitted to measured formation enthalpies.", "A label such as Sr1 counts that element's sites, in the structure's order.", "The formation energy is relative to fcc Sr (ferromagnetic in r²SCAN, unlike the real metal; the moments lower that metal by about 8 meV per Sr atom), Co's fitted energy, bcc Nb and O₂'s fitted energy.", "Our list of phases has no other structure of this formula, so none was compared.", "The relaxed crystal is itself among the listed phases, one from the Materials Project.", "In a compound of low-spin Fe, Co or Ni without moments, the gap in r²SCAN+U can be too wide as well as too narrow."], "values": {"formation_energy_eV_per_atom": -2.9, "energy_above_hull_meV_per_atom": 0, "band_gap_eV": 2.32, "gap_is_direct": true, "least_direct_gap_eV": 2.32, "density_g_per_cm3": 5.57, "volume_Å3_per_atom": 13.43, "magnetic_order": "none", "dimensions_of_bonding": 3, "is_polar": false, "nearest_neighbours_Å": {"Co–O": 1.9, "Nb–O": 1.95, "Sr–O": 2.46}, "neighbours": {"Sr1 and Sr2": "9 O at 2.46 to 2.74 Å", "Co": "6 O (4 at 1.90 and 2 at 1.99 Å) [CoO₆ octahedron]", "Nb": "6 O (4 at 1.95 and 2 at 2.03 Å) [NbO₆ octahedron]", "O1": "1 Co at 1.99 Å and 5 Sr (1 at 2.46, 2 at 2.72 and 2 at 2.73 Å)", "O2": "1 Nb at 2.03 Å and 5 Sr (1 at 2.48, 2 at 2.72 and 2 at 2.74 Å)", "O3": "1 Co at 1.90 Å, 1 Nb at 1.95 Å (Co–O–Nb 180°) and 4 Sr (2 at 2.65 and 2 at 2.69 Å)"}, "shortest_distances_of_other_pairs_Å": {"Sr–Co": 3.28, "Sr–Nb": 3.28, "Sr–Sr": 3.65, "Co–Nb": 3.85}, "lowest_mixture_of_other_formulas": [{"formula": "Sr6Nb2O11", "space_group": "P1", "share_of_atoms": 0.543, "formation_energy_eV_per_atom": -3.231, "structure_is_from": "Alexandria"}, {"formula": "Sr3Co2O6", "space_group": "R-3c", "share_of_atoms": 0.314, "formation_energy_eV_per_atom": -2.286, "structure_is_from": "the Materials Project"}, {"formula": "Sr2CoNbO6", "space_group": "Fm-3m", "share_of_atoms": 0.143, "formation_energy_eV_per_atom": -2.802, "structure_is_from": "the Materials Project"}], "energy_above_that_mixture_meV_per_atom": -27}, "structure": {"cell": {"a": 5.456, "b": 12.669, "c": 5.439}, "sites": [["Sr", "4i", 0, 0.3515, 0], ["Sr", "4j", 0, 0.1442, 0.5], ["Co", "2a", 0, 0, 0], ["Nb", "2c", 0.5, 0, 0.5], ["O", "4i", 0, 0.1575, 0], ["O", "4j", 0, 0.3399, 0.5], ["O", "8o", 0.2467, 0, 0.2468]], "relaxed_in": "r²SCAN+U (U = 2.3 eV on Co)", "before_relaxation": {"source": "a calculated one from the Materials Project", "space_group": "Cmmm", "cell": {"a": 5.632, "b": 12.845, "c": 5.578}, "sites": [["Sr", "4i", 0, 0.3511, 0], ["Sr", "4j", 0, 0.145, 0.5], ["Co", "2a", 0, 0, 0], ["Nb", "2c", 0.5, 0, 0.5], ["O", "4i", 0, 0.1629, 0], ["O", "4j", 0, 0.3399, 0.5], ["O", "8o", 0.2501, 0, 0.2492]]}}, "notes_on_the_results": {"notes": ["Through its 9 O, Sr1 shares faces with 5 Sr, 2 Co and 2 Nb, edges with 4 Sr, and corners with 8 Sr and 1 Co. Through its 9 O, Sr2 shares faces with 5 Sr, 2 Co and 2 Nb, edges with 4 Sr, and corners with 8 Sr and 1 Nb. Through its 6 O, Co shares faces with 8 Sr, and corners with 2 Sr and 4 Nb. Through its 6 O, Nb shares faces with 8 Sr, and corners with 2 Sr and 4 Co.", "This is the lowest state found from five collinear starts. With the two compared states relaxed and with the full k-points, this state lies 250 meV per Co below parallel spins. Of the final runs with clear moments, the lowest is antiferromagnetic, with moments of up to 3.0 μB, and lies 231 meV per Co above the ground state.", "Occupations of the d shells' natural orbitals, out of 1 for each spin, with U = 2.3 eV on Co: Co, 0.99 × 3, 0.36, 0.30 in both spins.", "A run that starts from free atoms' orbitals, with high parallel spins, ends instead in another insulating state with moments of 3.0 μB. That lies 45 meV per atom above the lowest state that a search of the orbitals finds, with both on a starting guess that a learned potential had relaxed and DFT hadn't.", "The band gap is direct, at the zone-boundary point k = (0, 1, 0). Here k is in the reciprocal axes of the conventional cell."]}, "run_times": {"relaxation_and_ground_state": ["The learned potential PET-OMat, first guess at the structure, which DFT may not use (14 atoms): 10 s on 4 vCPUs (Intel Xeon).", "r²SCAN+U single point, 8 runs (14 atoms): from 9 s (36 k-points, light settings) to 31 s (75 k-points, spin-polarised) on 4 vCPUs (AMD EPYC), summing to 2.5 min.", "r²SCAN+U single point, 5 runs (spin-polarised): from 12 s (28 atoms, 48 k-points, light settings) to 25 s (28 atoms, 120 k-points) on 16 vCPUs (AMD EPYC), summing to 87 s.", "r²SCAN+U search for the lowest filling of the orbitals, 2 runs (14 atoms, 3×3×3 k-mesh, spin-polarised, light settings): 2.9 to 5.8 min each on 4 vCPUs (AMD EPYC).", "r²SCAN+U relaxation (14 atoms, 75 k-points, 5 steps): 20 s on 4 vCPUs (AMD EPYC).", "r²SCAN+U relaxation, 2 runs (spin-polarised, 7 steps): 14 s (14 atoms, 48 k-points) and 26 s (28 atoms, 24 k-points) on 16 vCPUs (AMD EPYC).", "r²SCAN+U single point with band energies (14 atoms, 200 k-points, bands at 62 k-points): 12 s on 16 vCPUs (AMD EPYC).", "r²SCAN+U single point with band energies (14 atoms, 200 k-points, bands at 4 k-points): 20 s on 4 vCPUs (AMD EPYC).", "Together these used 85 vCPU-minutes."]}}